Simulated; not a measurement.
{"formula": "Ca4Pt3Ag", "space_group": "Pmm2", "property": "relaxed structure and formation energy", "method": {"name": "r²SCAN", "program": "our DFT code", "known_error": "On alloys and other crystals with few anions or none in our tests, it missed measured formation enthalpies by 0.05 eV per atom and volumes by 1.5% on average. Its competing phases and elements may have used any of our builds. Put on one zero, their energies agreed within 0.13 meV per atom in nine of ten, but about one magnetic run in fifty ended in another state."}, "notes": ["A learned potential took the relaxation's first steps, and DFT finished it. No distortion of lower symmetry was looked for, except any that an order of spins or orbitals brings, so the crystal may be unstable against one.", "The values with spin–orbit coupling rest on a further run, with no atom moved. All the others leave it out. In our tests on six compounds, our DFT code and VASP differed by 0.01 eV per atom on average in the coupling's effect on the formation energy.", "The hull is built from a list of measured and predicted phases of these elements, in the same method. Most of those were relaxed by a learned potential and then loosely by DFT, which in a few left the potential's cell as it was.", "In our tests the cohesive energies of 22 transition metals missed by 0.4 eV per atom on average, and a compound carries its elements' errors in proportion.", "The states at the Fermi level are averaged over about 0.1 eV.", "A label such as Ca1 counts that element's sites, in the structure's order.", "The formation energy is relative to fcc Ca, fcc Pt and fcc Ag.", "Our list of phases has no other structure of this formula, so none was compared."], "structure": {"cell": {"a": 3.959, "b": 4.418, "c": 10.767}, "sites": [["Ca", "1a", 0, 0, 0], ["Ca", "1b", 0, 0.5, 0.297], ["Ca", "1c", 0.5, 0, 0.5068], ["Ca", "1d", 0.5, 0.5, 0.7741], ["Pt", "1a", 0, 0, 0.725], ["Pt", "1b", 0, 0.5, 0.5672], ["Pt", "1c", 0.5, 0, 0.2215], ["Ag", "1d", 0.5, 0.5, 0.0706]], "relaxed_in": "r²SCAN", "before_relaxation": {"source": "a guess, made by putting other elements into a known structure and scaling its cell", "space_group": "Pmm2", "cell": {"a": 4.038, "b": 4.376, "c": 10.777}, "sites": [["Ca", "1a", 0, 0, 0], ["Ca", "1b", 0, 0.5, 0.2939], ["Ca", "1c", 0.5, 0, 0.5058], ["Ca", "1d", 0.5, 0.5, 0.7717], ["Pt", "1a", 0, 0, 0.7189], ["Pt", "1b", 0, 0.5, 0.5686], ["Pt", "1c", 0.5, 0, 0.217], ["Ag", "1d", 0.5, 0.5, 0.0737]]}}, "values": {"formation_energy_eV_per_atom": -0.812, "energy_above_hull_meV_per_atom": 22, "cohesive_energy_eV_per_atom": 4.34, "band_gap_eV": 0.0, "states_at_fermi_level_per_eV_per_atom": 0.26, "unenhanced_sommerfeld_coefficient_mJ_per_K2_per_mol_of_atoms": 0.61, "density_g_per_cm3": 7.52, "volume_Å3_per_atom": 23.54, "magnetic_order": "none", "formation_energy_with_spin_orbit_eV_per_atom": -0.766, "band_gap_with_spin_orbit_eV": 0.0, "states_at_fermi_level_with_spin_orbit_per_eV_per_atom": 0.27, "dimensions_of_bonding": 3, "is_polar": true, "nearest_neighbours_Å": {"Pt–Ag": 2.74, "Pt–Pt": 2.79, "Ca–Pt": 2.91}, "neighbours": {"Ca1": "3 Pt (1 at 2.96 and 2 at 3.10 Å), 4 Ag at 3.06 Å and 8 Ca (4 at 3.84, 2 at 3.89 and 2 at 3.96 Å)", "Ca2": "5 Pt (1 at 2.91 and 4 at 3.08 Å), 2 Ag at 3.14 Å and 4 Ca at 3.73 Å", "Ca3": "7 Pt (4 at 3.04 and 3 at 3.07 Å) and 6 Ca (2 at 3.63 and 4 at 3.73 Å)", "Ca4": "6 Pt (2 at 2.98 and 4 at 3.01 Å), 1 Ag at 3.19 Å and 6 Ca (2 at 3.63 and 4 at 3.84 Å)", "Pt1 and Pt2": "2 Pt at 2.79 Å and 7 Ca at 2.91 to 3.07 Å", "Pt3": "2 Ag at 2.74 Å (107° apart) and 7 Ca (1 at 3.07, 4 at 3.08 and 2 at 3.10 Å)", "Ag": "2 Pt at 2.74 Å (107° apart) and 7 Ca (4 at 3.06, 2 at 3.14 and 1 at 3.19 Å)"}, "shortest_distances_of_other_pairs_Å": {"Ag–Ag": 3.96}, "lowest_mixture_of_other_formulas": [{"formula": "Ca3Pt2", "space_group": "R-3", "share_of_atoms": 0.417, "formation_energy_eV_per_atom": -0.911, "structure_is_from": "the Materials Project"}, {"formula": "Ca2Pt2Ag", "space_group": "Immm", "share_of_atoms": 0.417, "formation_energy_eV_per_atom": -0.82, "structure_is_by_analogy": true}, {"formula": "Ca2PtAg", "space_group": "P2_1/m", "share_of_atoms": 0.167, "formation_energy_eV_per_atom": -0.675, "structure_is_from": "Alexandria"}], "energy_above_that_mixture_meV_per_atom": 22}, "notes_on_the_results": {"notes": ["No lower state came from starting with parallel spins."]}, "run_times": {"relaxation_and_ground_state": ["The learned potential PET-MAD, first guess at the structure, which DFT may not use (8 atoms): 11 s on 4 vCPUs (AMD EPYC).", "Our DFT code, r²SCAN single point, 5 runs (8 atoms): from 22 s (168 k-points, light settings) to 49 s (486 k-points) on 4 vCPUs (Intel Xeon), summing to 2.7 min.", "Our DFT code, r²SCAN relaxation (8 atoms, 210 k-points, 5 steps): 9 s on 16 vCPUs (AMD EPYC).", "Our DFT code, r²SCAN single point with band energies (8 atoms, 240 k-points, bands at 216 k-points): 10 s on 16 vCPUs (AMD EPYC).", "Our DFT code, r²SCAN single point with density of states (8 atoms, 120 k-points, 960-point k-mesh for the density of states): 10 s on 16 vCPUs (AMD EPYC).", "Our DFT code, r²SCAN+SOC single point with density of states (8 atoms, 120 k-points, 960-point k-mesh for the density of states): 30 s on 16 vCPUs (AMD EPYC).", "Together these used 27 vCPU-minutes."]}}